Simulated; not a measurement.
{"material": "amorphous NbTaO₅ on InP", "family": "amorphous insulators on silicon, germanium and other cubic channels", "design": {"channel": "InP", "host": "Ta", "guest": "Nb", "share": 0.5, "nitrogen": 0}, "what": "one cell of amorphous NbTaO₅", "formula": "Nb14Ta14O70", "method": "Quenched from the melt with the learned potential PET-MAD, which also gave the vibrations, and relaxed with its cell in r²SCAN (our DFT code). The gap with vibrations is from one snapshot, so its difference from the gap at rest is noisy. A gap is at Γ. It passes over one filled level for every 20 anions, and up to as many empty ones that are spread over fewer than ten atoms. The number of empty levels that are passed over is 0 in r²SCAN, 0 in HSE06, and in dielectric-dependent PBE0 0 at rest and 2 in the snapshot. So those four gaps may not all end on the same level. With no empty level passed over in each, and the same filled ones, the gaps would be 3.42, 4.44, 5.41 and 4.72 eV. Our DFT code is version 0.2.0, and VASP is version 6.6.1, in our patched build r10. PET-MAD gives forces in two ways, as the gradient of its energy and by a quicker direct prediction, which needn't agree with it. This cell was quenched with the gradient, and the glasses in the method's own check against measurements with the direct forces. The optical permittivity is from r²SCAN in VASP.", "check_against_measurements": {"summary": "This method failed its check, against internal photoemission from one group on 12 channels and photoemission from seven groups on silicon. Between channels, a change in the insulator's conduction edge over the channel's valence edge was 0.68 eV off (root mean square), where 0.5 was allowed and predicting no change gives 0.70. A change of insulator was 0.69 eV off for electrons, against 0.64, and 0.87 for holes, against 0.92. Without silica, both were about twice as far off as predicting no change. Against internal photoemission, the conduction edges of insulators other than silica lay 0.5 eV too low on silicon, on average, and 0.5 eV too high on germanium. Barriers for holes were 0.7 eV too high on average, and Al₂O₃'s and HfO₂'s on silicon 0.9 to 2.3 eV too high. Nine of the alloy channels weren't compared, SiGe among them. The channel's gap, which the barrier for electrons subtracts, is unchecked, as are the density, the permittivity and the bonds.", "properties": {}}, "caveats": ["By our own rule, a cell is partly crystallised if its cations' strongest Bragg peak is over half a perfect crystal's. Glassy ones have 0.15 to 0.4 of it, and some lie between.", "The hybrid's gaps of these glasses can miss those of real films by about 2 eV either way. Silica's is 9.9 eV against a measured 8.9 (Afanas'ev and Stesmans, 2000)."], "quench_ps": 13.8, "partly_crystallised": false, "density_g_cm3": 4.843, "optical_permittivity_zz": 3.67, "gap_ev": {"r2scan": 3.42, "hse06": 4.44, "dielectric_dependent_pbe0": 5.406, "dielectric_dependent_pbe0_with_vibrations": 5.041}, "cations": {"Nb": {"anions_around": 5.357, "median_bond_angstrom": 1.946}, "Ta": {"anions_around": 5.286, "median_bond_angstrom": 1.943}}, "largest_force_left_ev_angstrom": 0.055, "structure_from_learned_potential": {"lattice_angstrom": [[11.883, 0.0, 0.0], [0.0, 11.883, 0.0], [0.0, 0.0, 11.883]], "sites_fractional": [["O", 0.1192, 0.2539, 0.8362], ["O", 0.1724, 0.6347, 0.186], ["O", 0.6221, 0.7706, 0.2534], ["O", 0.4296, 0.8193, 0.3992], ["Nb", 0.1788, 0.8769, 0.9821], ["O", 0.7214, 0.3795, 0.4239], ["O", 0.2617, 0.9068, 0.8063], ["Nb", 0.1384, 0.3147, 0.4308], ["Ta", 0.4329, 0.6801, 0.9682], ["O", 0.8051, 0.383, 0.6137], ["O", 0.3459, 0.5274, 0.5181], ["Nb", 0.1347, 0.7777, 0.2617], ["O", 0.7067, 0.8814, 0.0437], ["O", 0.9658, 0.7893, 0.5212], ["O", 0.1142, 0.3338, 0.5883], ["Nb", 0.3486, 0.5487, 0.6737], ["O", 0.9869, 0.4289, 0.7622], ["O", 0.8772, 0.8946, 0.7224], ["Nb", 0.0162, 0.1441, 0.8795], ["O", 0.6969, 0.1806, 0.0569], ["O", 0.5541, 0.5953, 0.9148], ["O", 0.26, 0.1134, 0.2114], ["Ta", 0.3729, 0.1028, 0.0927], ["O", 0.7425, 0.5379, 0.7664], ["Ta", 0.3692, 0.6747, 0.4422], ["Ta", 0.3417, 0.3889, 0.9872], ["O", 0.1242, 0.1717, 0.3757], ["O", 0.9907, 0.7317, 0.3111], ["Nb", 0.7854, 0.2921, 0.0383], ["O", 0.6118, 0.9873, 0.2603], ["O", 0.5352, 0.8273, 0.6713], ["O", 0.0713, 0.9355, 0.3557], ["O", 0.3763, 0.9505, 0.6428], ["Nb", 0.5411, 0.9811, 0.6197], ["Ta", 0.3915, 0.8109, 0.7455], ["Ta", 0.8819, 0.6857, 0.4239], ["O", 0.1882, 0.4351, 0.3347], ["O", 0.7113, 0.3956, 0.9449], ["Ta", 0.669, 0.2984, 0.5617], ["O", 0.297, 0.272, 0.471], ["O", 0.1854, 0.5364, 0.7054], ["O", 0.9223, 0.0275, 0.5452], ["Ta", 0.3857, 0.2605, 0.5977], ["Nb", 0.2695, 0.5151, 0.2186], ["Ta", 0.0375, 0.9312, 0.5082], ["O", 0.2769, 0.9932, 0.0249], ["O", 0.8182, 0.3514, 0.1913], ["O", 0.6705, 0.9993, 0.7137], ["O", 0.4977, 0.1371, 0.62], ["O", 0.3561, 0.2236, 0.9956], ["O", 0.8425, 0.5654, 0.3136], ["O", 0.89, 0.5725, 0.5324], ["O", 0.2215, 0.7148, 0.3909], ["O", 0.5125, 0.3421, 0.5458], ["O", 0.6315, 0.338, 0.7213], ["Ta", 0.22, 0.0139, 0.6853], ["Nb", 0.8684, 0.5077, 0.6844], ["O", 0.4932, 0.0041, 0.0654], ["O", 0.2885, 0.1535, 0.6856], ["Ta", 0.9976, 0.7983, 0.7393], ["O", 0.0579, 0.8167, 0.879], ["O", 0.9479, 0.6534, 0.7302], ["O", 0.2535, 0.8972, 0.2741], ["O", 0.9244, 0.238, 0.9785], ["O", 0.3497, 0.7131, 0.6059], ["O", 0.3222, 0.373, 0.6916], ["O", 0.592, 0.9533, 0.4758], ["O", 0.0688, 0.0343, 0.9656], ["O", 0.7504, 0.1648, 0.592], ["O", 0.4802, 0.3879, 0.9112], ["O", 0.3812, 0.0581, 0.3989], ["O", 0.3518, 0.6601, 0.8062], ["O", 0.2306, 0.4231, 0.8888], ["O", 0.1853, 0.0127, 0.521], ["O", 0.2835, 0.3763, 0.1399], ["O", 0.4886, 0.758, 0.0897], ["Nb", 0.5906, 0.7895, 0.3994], ["Ta", 0.5879, 0.8848, 0.1265], ["O", 0.1029, 0.843, 0.1189], ["O", 0.5418, 0.6522, 0.4517], ["O", 0.2729, 0.7582, 0.9886], ["O", 0.6152, 0.1929, 0.4219], ["Nb", 0.1399, 0.3896, 0.7426], ["O", 0.9774, 0.359, 0.3913], ["Ta", 0.8421, 0.4112, 0.3335], ["Nb", 0.8164, 0.0459, 0.6774], ["O", 0.7529, 0.7669, 0.4437], ["Nb", 0.5319, 0.0954, 0.3401], ["O", 0.3624, 0.5464, 0.0492], ["O", 0.496, 0.516, 0.714], ["O", 0.4668, 0.8207, 0.8806], ["O", 0.8708, 0.123, 0.7964], ["Nb", 0.6039, 0.4549, 0.8282], ["O", 0.4716, 0.1676, 0.2159], ["O", 0.081, 0.0583, 0.7427], ["O", 0.3832, 0.577, 0.3004], ["Ta", 0.2328, 0.0356, 0.3446], ["O", 0.1149, 0.8613, 0.644]]}, "structure_after_r2scan": {"lattice_angstrom": [[11.804, 0.372, 0.349], [0.372, 12.008, 0.259], [0.349, 0.259, 12.009]], "sites_fractional": [["O", 0.1132, 0.2484, 0.8308], ["O", 0.19, 0.6489, 0.1945], ["O", 0.6291, 0.7382, 0.2248], ["O", 0.4329, 0.8119, 0.3772], ["Nb", 0.1592, 0.8848, 0.99], ["O", 0.7322, 0.3816, 0.4369], ["O", 0.2547, 0.9091, 0.7958], ["Nb", 0.1498, 0.3271, 0.4377], ["Ta", 0.4102, 0.6826, 0.9664], ["O", 0.8264, 0.397, 0.6266], ["O", 0.3614, 0.5247, 0.5221], ["Nb", 0.1505, 0.7851, 0.2759], ["O", 0.6969, 0.8542, 0.0115], ["O", 0.9492, 0.8025, 0.5237], ["O", 0.1249, 0.3483, 0.5918], ["Nb", 0.3545, 0.5481, 0.6769], ["O", 0.9946, 0.4382, 0.7692], ["O", 0.8777, 0.9061, 0.7388], ["Nb", 0.0026, 0.1466, 0.8685], ["O", 0.7044, 0.1955, 0.0992], ["O", 0.5436, 0.5961, 0.9142], ["O", 0.2437, 0.1105, 0.2031], ["Ta", 0.3601, 0.0898, 0.0833], ["O", 0.7409, 0.543, 0.7778], ["Ta", 0.3879, 0.6664, 0.4391], ["Ta", 0.3358, 0.3806, 0.9955], ["O", 0.1404, 0.1845, 0.3895], ["O", 0.0034, 0.7371, 0.3232], ["Nb", 0.789, 0.3018, 0.0604], ["O", 0.6016, 0.9421, 0.2444], ["O", 0.5389, 0.823, 0.6692], ["O", 0.0735, 0.9386, 0.365], ["O", 0.3748, 0.9445, 0.6265], ["Nb", 0.5408, 0.9701, 0.6017], ["Ta", 0.3873, 0.8082, 0.7372], ["Ta", 0.8853, 0.6948, 0.4272], ["O", 0.1954, 0.4488, 0.3402], ["O", 0.7051, 0.4032, 0.9671], ["Ta", 0.6903, 0.3237, 0.5924], ["O", 0.315, 0.2863, 0.4667], ["O", 0.1916, 0.5377, 0.7157], ["O", 0.9174, 0.0382, 0.5489], ["Ta", 0.3947, 0.2602, 0.5924], ["Nb", 0.2836, 0.5202, 0.2194], ["Ta", 0.0315, 0.9298, 0.5174], ["O", 0.2628, 0.9933, 0.0147], ["O", 0.8347, 0.3663, 0.1981], ["O", 0.6697, 0.9958, 0.6895], ["O", 0.4917, 0.1227, 0.6029], ["O", 0.3479, 0.2181, 0.9912], ["O", 0.8538, 0.5724, 0.3298], ["O", 0.8905, 0.5923, 0.5488], ["O", 0.2324, 0.7167, 0.3974], ["O", 0.5307, 0.3334, 0.5611], ["O", 0.6478, 0.3448, 0.7453], ["Ta", 0.2182, 0.0193, 0.6757], ["Nb", 0.875, 0.522, 0.697], ["O", 0.4819, 0.9827, 0.0527], ["O", 0.284, 0.1537, 0.6736], ["Ta", 0.996, 0.8001, 0.7573], ["O", 0.0504, 0.8151, 0.8939], ["O", 0.946, 0.6607, 0.7464], ["O", 0.2596, 0.9, 0.2712], ["O", 0.9161, 0.2394, 0.9757], ["O", 0.364, 0.7084, 0.601], ["O", 0.3268, 0.3673, 0.6944], ["O", 0.5816, 0.9441, 0.4547], ["O", 0.0511, 0.0311, 0.9555], ["O", 0.7457, 0.1792, 0.5931], ["O", 0.4808, 0.386, 0.9269], ["O", 0.3697, 0.0593, 0.3906], ["O", 0.3444, 0.6619, 0.8033], ["O", 0.2235, 0.4116, 0.8976], ["O", 0.1808, 0.0052, 0.5208], ["O", 0.2927, 0.3745, 0.1517], ["O", 0.471, 0.7457, 0.0842], ["Nb", 0.5955, 0.7878, 0.3632], ["Ta", 0.5807, 0.8587, 0.1052], ["O", 0.0993, 0.856, 0.1318], ["O", 0.5547, 0.651, 0.4379], ["O", 0.257, 0.7594, 0.988], ["O", 0.608, 0.1695, 0.368], ["Nb", 0.1504, 0.3893, 0.7495], ["O", 0.9874, 0.3659, 0.3972], ["Ta", 0.8517, 0.4185, 0.3404], ["Nb", 0.8125, 0.051, 0.6812], ["O", 0.7501, 0.7772, 0.4219], ["Nb", 0.5261, 0.0721, 0.3179], ["O", 0.3496, 0.5442, 0.0473], ["O", 0.4958, 0.5091, 0.7251], ["O", 0.4517, 0.8161, 0.8731], ["O", 0.8546, 0.1316, 0.7962], ["Nb", 0.6062, 0.4616, 0.8511], ["O", 0.4604, 0.1409, 0.1927], ["O", 0.0712, 0.0645, 0.7315], ["O", 0.3944, 0.5719, 0.2996], ["Ta", 0.2265, 0.0387, 0.3443], ["O", 0.1074, 0.8524, 0.6483]]}, "run_times": ["r²SCAN and HSE06 on the channel's crystal in our DFT code (8 atoms): 28 s on 16 vCPUs (AMD EPYC).", "melt and quench of the insulator on the channel with PET-MAD, 10 runs (233 atoms): 702 to 1,533 s each on 16 vCPUs (AMD EPYC, Intel Xeon).", "r²SCAN relaxation of the stack in our DFT code, 10 runs (233 atoms): 238 to 518 s each on 16 vCPUs (AMD EPYC, Intel Xeon).", "melt, quench and vibrations of the glass with PET-MAD, on its energy's gradient, 6 runs (98 atoms): 2,170 to 2,388 s each on 4 vCPUs (Intel Xeon).", "r²SCAN relaxation of the glass in our DFT code, 6 runs (98 atoms): 150 to 991 s each on 16 vCPUs (AMD EPYC, Intel Xeon).", "levels of the glass in our DFT code, once with HSE06 and twice with dielectric-dependent PBE0, 6 runs (98 atoms): 234 to 386 s each on 16 vCPUs (AMD EPYC)."]}